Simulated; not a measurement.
{"material": "amorphous Ta₀.₉Nb₀.₁O₂.₅ on GaN", "family": "amorphous insulators on GaN and silicon carbide", "design": {"channel": "GaN", "host": "Ta", "guest": "Nb", "share": 0.1, "nitrogen": 0}, "what": "one periodic stack of amorphous Ta₀.₉Nb₀.₁O₂.₅ and GaN(0001), with two interfaces", "formula": "Ga120Nb3Ta27H18N120O84", "method": "Quenched from the melt with the learned potential PET-MAD, and partly relaxed in r²SCAN with the channel's inner planes held. The barriers use this stack's line-up, HSE06 edges for the channel, and dielectric-dependent PBE0 edges for the vibrating glass. The channel is two mirrored halves, whose backs are capped with hydrogen and face each other across a gap.", "check_against_measurements": {"summary": "Barriers for holes were compared with 18 photoemission values from three groups, mostly of simple oxides on GaN. A change of insulator within one group's values was 0.63 eV off, against 1.03 eV for predicting no change, but among the metal oxides alone it was hardly better than predicting no change. Barriers for electrons failed the same check (1.6 eV off, no better than no change), and oxynitrides, the interface's own dipole and the other properties are unchecked.", "properties": {"barrier for holes": {"bar": "missed, with an error in a change of 0.63 eV, where 0.5 was allowed and predicting no change gives 1.03", "least_change_taken_as_resolved": "0.65 eV"}}, "failed": {"barrier for electrons": "an error in a change of 1.63 eV, against a bar of 0.50 and 1.60 for predicting no change"}}, "known_limit": "Against 12 measured cases on GaN and SiC, ten of this method's conduction edges were within about 0.8 eV, as often high as low. MgO's was about 3 eV too low, and that of an oxide of Al and Ti 1.5 eV too high. So a change in the barrier for electrons between insulators was no better than predicting none.", "caveats": ["By our own rule, a cell is partly crystallised if its cations' strongest Bragg peak is over half a perfect crystal's. Glassy ones have 0.15 to 0.4 of it, and some lie between.", "The hybrid's gaps of these glasses can miss those of real films by about 2 eV either way. Silica's is 9.9 eV against a measured 8.9 (Afanas'ev and Stesmans, 2000), and MgO's barriers on GaN are 2.3 eV for holes and 0.1 for electrons, against a measured 1.2 and 2.8 (Supardan and colleagues, 2019)."], "against_photoemission": "This very pair wasn't compared. In the check's Ta₂O₅ on GaN, the insulator's conduction edge over the channel's valence edge is 0.78 eV above one group's measured value, and the barrier for holes is 0.44 eV above one group's measured value. This design may miss by another amount.", "quench_ps": 13.8, "partly_crystallised": false, "strongest_bragg_peak_of_the_cations": 0.258, "barriers_ev": {"electrons": 0.942, "holes": 1.354}, "r2scan_gap_at_one_k_point_ev": 2.427, "largest_force_left_ev_angstrom": 0.395, "structure_from_learned_potential": {"lattice_angstrom": [[9.567, 5.524, 0.0], [-9.567, 5.524, 0.0], [0.0, 0.0, 47.098]], "sites_fractional": [["Ga", 0.9953, 0.4913, 0.5958], ["Ga", 0.1631, 0.8324, 0.5952], ["Ga", 0.9946, 0.0021, 0.5963], ["Ga", 0.1678, 0.3328, 0.5957], ["Ga", 0.33, 0.6627, 0.5959], ["Ga", 0.329, 0.1633, 0.5983], ["Ga", 0.499, 0.5024, 0.5951], ["Ga", 0.6658, 0.8335, 0.5957], ["Ga", 0.4951, 0.9976, 0.5947], ["Ga", 0.6655, 0.3301, 0.5959], ["Ga", 0.8276, 0.666, 0.5967], ["Ga", 0.8251, 0.161, 0.5937], ["N", 0.1617, 0.6623, 0.583], ["N", 0.329, 0.9995, 0.5823], ["N", 0.1661, 0.1648, 0.5829], ["N", 0.332, 0.5008, 0.5812], ["N", 0.4958, 0.8303, 0.5829], ["N", 0.4964, 0.3312, 0.584], ["N", 0.6647, 0.6671, 0.5812], ["N", 0.829, 0.9971, 0.5806], ["N", 0.66, 0.1635, 0.5804], ["N", 0.8324, 0.5, 0.5833], ["N", 0.9964, 0.8336, 0.5835], ["N", 0.9974, 0.3269, 0.582], ["Ga", 0.1662, 0.6659, 0.541], ["Ga", 0.333, 0.0007, 0.5408], ["Ga", 0.1669, 0.1663, 0.5412], ["Ga", 0.3334, 0.5004, 0.5403], ["Ga", 0.4999, 0.8328, 0.5409], ["Ga", 0.4992, 0.3326, 0.5415], ["Ga", 0.6666, 0.667, 0.5405], ["Ga", 0.8328, 0.9993, 0.5401], ["Ga", 0.6658, 0.1663, 0.5399], ["Ga", 0.8332, 0.5002, 0.5412], ["Ga", 0.9991, 0.8335, 0.5413], ["Ga", 0.0, 0.3323, 0.5406], ["N", 0.0, 0.5, 0.527], ["N", 0.1667, 0.8333, 0.527], ["N", 0.0, 0.0, 0.527], ["N", 0.1667, 0.3333, 0.527], ["N", 0.3333, 0.6667, 0.527], ["N", 0.3333, 0.1667, 0.527], ["N", 0.5, 0.5, 0.527], ["N", 0.6667, 0.8333, 0.527], ["N", 0.5, 0.0, 0.527], ["N", 0.6667, 0.3333, 0.527], ["N", 0.8333, 0.6667, 0.527], ["N", 0.8333, 0.1667, 0.527], ["Ga", 0.0, 0.5, 0.4854], ["Ga", 0.1667, 0.8333, 0.4854], ["Ga", 0.0, 0.0, 0.4854], ["Ga", 0.1667, 0.3333, 0.4854], ["Ga", 0.3333, 0.6667, 0.4854], ["Ga", 0.3333, 0.1667, 0.4854], ["Ga", 0.5, 0.5, 0.4854], ["Ga", 0.6667, 0.8333, 0.4854], ["Ga", 0.5, 0.0, 0.4854], ["Ga", 0.6667, 0.3333, 0.4854], ["Ga", 0.8333, 0.6667, 0.4854], ["Ga", 0.8333, 0.1667, 0.4854], ["N", 0.1667, 0.6667, 0.4719], ["N", 0.3333, 1.0, 0.4719], ["N", 0.1667, 0.1667, 0.4719], ["N", 0.3333, 0.5, 0.4719], ["N", 0.5, 0.8333, 0.4719], ["N", 0.5, 0.3333, 0.4719], ["N", 0.6667, 0.6667, 0.4719], ["N", 0.8333, 1.0, 0.4719], ["N", 0.6667, 0.1667, 0.4719], ["N", 0.8333, 0.5, 0.4719], ["N", 0.0, 0.8333, 0.4719], ["N", 1.0, 0.3333, 0.4719], ["Ga", 0.1667, 0.6667, 0.4303], ["Ga", 0.3333, 1.0, 0.4303], ["Ga", 0.1667, 0.1667, 0.4303], ["Ga", 0.3333, 0.5, 0.4303], ["Ga", 0.5, 0.8333, 0.4303], ["Ga", 0.5, 0.3333, 0.4303], ["Ga", 0.6667, 0.6667, 0.4303], ["Ga", 0.8333, 1.0, 0.4303], ["Ga", 0.6667, 0.1667, 0.4303], ["Ga", 0.8333, 0.5, 0.4303], ["Ga", 0.0, 0.8333, 0.4303], ["Ga", 1.0, 0.3333, 0.4303], ["N", 0.0, 0.5, 0.4167], ["N", 0.1667, 0.8333, 0.4167], ["N", 0.0, 0.0, 0.4167], ["N", 0.1667, 0.3333, 0.4167], ["N", 0.3333, 0.6667, 0.4167], ["N", 0.3333, 0.1667, 0.4167], ["N", 0.5, 0.5, 0.4167], ["N", 0.6667, 0.8333, 0.4167], ["N", 0.5, 0.0, 0.4167], ["N", 0.6667, 0.3333, 0.4167], ["N", 0.8333, 0.6667, 0.4167], ["N", 0.8333, 0.1667, 0.4167], ["Ga", 0.0, 0.5, 0.3752], ["Ga", 0.1667, 0.8333, 0.3752], ["Ga", 0.0, 0.0, 0.3752], ["Ga", 0.1667, 0.3333, 0.3752], ["Ga", 0.3333, 0.6667, 0.3752], ["Ga", 0.3333, 0.1667, 0.3752], ["Ga", 0.5, 0.5, 0.3752], ["Ga", 0.6667, 0.8333, 0.3752], ["Ga", 0.5, 0.0, 0.3752], ["Ga", 0.6667, 0.3333, 0.3752], ["Ga", 0.8333, 0.6667, 0.3752], ["Ga", 0.8333, 0.1667, 0.3752], ["N", 0.1667, 0.6667, 0.3616], ["N", 0.3333, 1.0, 0.3616], ["N", 0.1667, 0.1667, 0.3616], ["N", 0.3333, 0.5, 0.3616], ["N", 0.5, 0.8333, 0.3616], ["N", 0.5, 0.3333, 0.3616], ["N", 0.6667, 0.6667, 0.3616], ["N", 0.8333, 1.0, 0.3616], ["N", 0.6667, 0.1667, 0.3616], ["N", 0.8333, 0.5, 0.3616], ["N", 0.0, 0.8333, 0.3616], ["N", 1.0, 0.3333, 0.3616], ["H", 0.3333, 1.0, 0.3399], ["H", 0.1667, 0.1667, 0.3399], ["H", 0.3333, 0.5, 0.3399], ["H", 0.5, 0.8333, 0.3399], ["H", 0.6667, 0.6667, 0.3399], ["H", 0.6667, 0.1667, 0.3399], ["H", 0.8333, 0.5, 0.3399], ["H", 0.0, 0.8333, 0.3399], ["H", 1.0, 0.3333, 0.3399], ["Ga", 0.0003, 0.5012, 0.9989], ["Ga", 0.1689, 0.8352, 0.0006], ["Ga", 0.0056, 0.0058, 0.0006], ["Ga", 0.1721, 0.3421, 0.0034], ["Ga", 0.3404, 0.6735, 0.9982], ["Ga", 0.3364, 0.1705, 0.0001], ["Ga", 0.5037, 0.5017, 0.9976], ["Ga", 0.6707, 0.8407, 0.9993], ["Ga", 0.5046, 0.0037, 0.9992], ["Ga", 0.6714, 0.3381, 0.9987], ["Ga", 0.837, 0.6765, 0.0002], ["Ga", 0.8402, 0.1722, 0.0009], ["N", 0.1702, 0.6678, 0.0121], ["N", 0.3374, 0.0031, 0.0136], ["N", 0.1716, 0.1712, 0.0142], ["N", 0.3433, 0.5096, 0.0132], ["N", 0.5044, 0.8393, 0.0134], ["N", 0.5036, 0.3368, 0.0125], ["N", 0.6658, 0.6701, 0.0126], ["N", 0.8373, 0.0027, 0.014], ["N", 0.6702, 0.1701, 0.0127], ["N", 0.8356, 0.5077, 0.0129], ["N", 0.006, 0.8396, 0.0141], ["N", 0.0037, 0.3407, 0.0152], ["Ga", 0.1672, 0.6662, 0.0543], ["Ga", 0.3342, 0.0005, 0.0549], ["Ga", 0.1673, 0.1665, 0.0554], ["Ga", 0.3362, 0.5026, 0.0548], ["Ga", 0.5007, 0.8342, 0.0547], ["Ga", 0.5008, 0.3343, 0.0544], ["Ga", 0.666, 0.6669, 0.0544], ["Ga", 0.8336, 1.0, 0.0551], ["Ga", 0.6668, 0.167, 0.0546], ["Ga", 0.8338, 0.5011, 0.0545], ["Ga", 0.0009, 0.8341, 0.0553], ["Ga", 0.0001, 0.3345, 0.0558], ["N", 0.0, 0.5, 0.0687], ["N", 0.1667, 0.8333, 0.0687], ["N", 0.0, 0.0, 0.0687], ["N", 0.1667, 0.3333, 0.0687], ["N", 0.3333, 0.6667, 0.0687], ["N", 0.3333, 0.1667, 0.0687], ["N", 0.5, 0.5, 0.0687], ["N", 0.6667, 0.8333, 0.0687], ["N", 0.5, 0.0, 0.0687], ["N", 0.6667, 0.3333, 0.0687], ["N", 0.8333, 0.6667, 0.0687], ["N", 0.8333, 0.1667, 0.0687], ["Ga", 0.0, 0.5, 0.1103], ["Ga", 0.1667, 0.8333, 0.1103], ["Ga", 0.0, 0.0, 0.1103], ["Ga", 0.1667, 0.3333, 0.1103], ["Ga", 0.3333, 0.6667, 0.1103], ["Ga", 0.3333, 0.1667, 0.1103], ["Ga", 0.5, 0.5, 0.1103], ["Ga", 0.6667, 0.8333, 0.1103], ["Ga", 0.5, 0.0, 0.1103], ["Ga", 0.6667, 0.3333, 0.1103], ["Ga", 0.8333, 0.6667, 0.1103], ["Ga", 0.8333, 0.1667, 0.1103], ["N", 0.1667, 0.6667, 0.1239], ["N", 0.3333, 1.0, 0.1239], ["N", 0.1667, 0.1667, 0.1239], ["N", 0.3333, 0.5, 0.1239], ["N", 0.5, 0.8333, 0.1239], ["N", 0.5, 0.3333, 0.1239], ["N", 0.6667, 0.6667, 0.1239], ["N", 0.8333, 1.0, 0.1239], ["N", 0.6667, 0.1667, 0.1239], ["N", 0.8333, 0.5, 0.1239], ["N", 0.0, 0.8333, 0.1239], ["N", 1.0, 0.3333, 0.1239], ["Ga", 0.1667, 0.6667, 0.1654], ["Ga", 0.3333, 1.0, 0.1654], ["Ga", 0.1667, 0.1667, 0.1654], ["Ga", 0.3333, 0.5, 0.1654], ["Ga", 0.5, 0.8333, 0.1654], ["Ga", 0.5, 0.3333, 0.1654], ["Ga", 0.6667, 0.6667, 0.1654], ["Ga", 0.8333, 1.0, 0.1654], ["Ga", 0.6667, 0.1667, 0.1654], ["Ga", 0.8333, 0.5, 0.1654], ["Ga", 0.0, 0.8333, 0.1654], ["Ga", 1.0, 0.3333, 0.1654], ["N", 0.0, 0.5, 0.179], ["N", 0.1667, 0.8333, 0.179], ["N", 0.0, 0.0, 0.179], ["N", 0.1667, 0.3333, 0.179], ["N", 0.3333, 0.6667, 0.179], ["N", 0.3333, 0.1667, 0.179], ["N", 0.5, 0.5, 0.179], ["N", 0.6667, 0.8333, 0.179], ["N", 0.5, 0.0, 0.179], ["N", 0.6667, 0.3333, 0.179], ["N", 0.8333, 0.6667, 0.179], ["N", 0.8333, 0.1667, 0.179], ["Ga", 0.0, 0.5, 0.2206], ["Ga", 0.1667, 0.8333, 0.2206], ["Ga", 0.0, 0.0, 0.2206], ["Ga", 0.1667, 0.3333, 0.2206], ["Ga", 0.3333, 0.6667, 0.2206], ["Ga", 0.3333, 0.1667, 0.2206], ["Ga", 0.5, 0.5, 0.2206], ["Ga", 0.6667, 0.8333, 0.2206], ["Ga", 0.5, 0.0, 0.2206], ["Ga", 0.6667, 0.3333, 0.2206], ["Ga", 0.8333, 0.6667, 0.2206], ["Ga", 0.8333, 0.1667, 0.2206], ["N", 0.1667, 0.6667, 0.2342], ["N", 0.3333, 1.0, 0.2342], ["N", 0.1667, 0.1667, 0.2342], ["N", 0.3333, 0.5, 0.2342], ["N", 0.5, 0.8333, 0.2342], ["N", 0.5, 0.3333, 0.2342], ["N", 0.6667, 0.6667, 0.2342], ["N", 0.8333, 1.0, 0.2342], ["N", 0.6667, 0.1667, 0.2342], ["N", 0.8333, 0.5, 0.2342], ["N", 0.0, 0.8333, 0.2342], ["N", 1.0, 0.3333, 0.2342], ["H", 0.3333, 1.0, 0.2558], ["H", 0.1667, 0.1667, 0.2558], ["H", 0.3333, 0.5, 0.2558], ["H", 0.5, 0.8333, 0.2558], ["H", 0.6667, 0.6667, 0.2558], ["H", 0.6667, 0.1667, 0.2558], ["H", 0.8333, 0.5, 0.2558], ["H", 0.0, 0.8333, 0.2558], ["H", 1.0, 0.3333, 0.2558], ["O", 0.3824, 0.7105, 0.9597], ["O", 0.6794, 0.8723, 0.9596], ["Ta", 0.3302, 0.9981, 0.9434], ["Nb", 0.0038, 0.4012, 0.6712], ["O", 0.5693, 0.4938, 0.8192], ["O", 0.836, 0.2208, 0.8131], ["Ta", 0.9136, 0.7211, 0.7562], ["O", 0.4241, 0.9879, 0.7614], ["Ta", 0.8831, 0.6436, 0.8842], ["Ta", 0.1334, 0.0326, 0.7315], ["Ta", 0.0443, 0.2201, 0.9424], ["O", 0.6861, 0.6122, 0.8748], ["Ta", 0.6051, 0.4111, 0.7827], ["O", 0.3151, 0.1439, 0.6388], ["O", 0.858, 0.5444, 0.849], ["O", 0.1966, 0.9738, 0.8241], ["O", 0.9277, 0.8105, 0.9081], ["O", 0.4839, 0.9945, 0.9588], ["O", 0.6908, 0.3407, 0.9602], ["O", 0.7279, 0.04, 0.862], ["O", 0.2728, 0.7121, 0.7447], ["Ta", 0.7992, 0.0415, 0.8201], ["O", 0.0466, 0.2094, 0.8695], ["O", 0.3622, 0.3464, 0.6822], ["Ta", 0.3445, 0.4881, 0.661], ["Ta", 0.5157, 0.8824, 0.8564], ["Ta", 0.2314, 0.2591, 0.8782], ["O", 0.8662, 0.604, 0.721], ["O", 0.0669, 0.5209, 0.8147], ["O", 0.6097, 0.9179, 0.8167], ["O", 0.3147, 0.656, 0.6369], ["O", 0.9676, 0.0316, 0.6335], ["O", 0.5199, 0.4917, 0.9576], ["Ta", 0.5153, 0.5377, 0.853], ["Ta", 0.8584, 0.8728, 0.9371], ["Ta", 0.1723, 0.6323, 0.7811], ["O", 0.1786, 0.8306, 0.6346], ["O", 0.9919, 0.4412, 0.6341], ["O", 0.9249, 0.9766, 0.8379], ["Ta", 0.6174, 0.1365, 0.6559], ["O", 0.3238, 0.0737, 0.7181], ["Nb", 0.3287, 0.1675, 0.6776], ["O", 0.1483, 0.2103, 0.7425], ["O", 0.5115, 0.7092, 0.8512], ["O", 0.1341, 0.0686, 0.6916], ["O", 0.1852, 0.3499, 0.9651], ["O", 0.1277, 0.8393, 0.7334], ["O", 0.7941, 0.669, 0.6348], ["O", 0.6734, 0.7348, 0.9206], ["O", 0.3217, 0.8006, 0.8647], ["O", 0.219, 0.3676, 0.633], ["O", 0.6281, 0.3648, 0.7421], ["Ta", 0.0391, 0.9972, 0.807], ["O", 0.9601, 0.2144, 0.6735], ["O", 0.7302, 0.6055, 0.7685], ["O", 0.7554, 0.4043, 0.7996], ["O", 0.7713, 0.1211, 0.6312], ["O", 0.7992, 0.8568, 0.6806], ["O", 0.9748, 0.4911, 0.9603], ["O", 0.1947, 0.2268, 0.9166], ["Ta", 0.2494, 0.9292, 0.8636], ["O", 0.8931, 0.3297, 0.8621], ["O", 0.319, 0.4158, 0.8507], ["O", 0.4781, 0.9926, 0.6346], ["O", 0.4823, 0.2128, 0.7953], ["O", 0.5322, 0.8839, 0.8988], ["Ta", 0.887, 0.4135, 0.828], ["O", 0.0076, 0.0281, 0.9605], ["O", 0.5043, 0.5395, 0.6335], ["O", 0.0123, 0.3286, 0.9156], ["O", 0.7348, 0.513, 0.9181], ["Ta", 0.834, 0.4083, 0.933], ["O", 0.0655, 0.7923, 0.8672], ["O", 0.6809, 0.8442, 0.6351], ["O", 0.6752, 0.2988, 0.6336], ["O", 0.0094, 0.6201, 0.7676], ["O", 0.8829, 0.0478, 0.915], ["Ta", 0.5638, 0.5274, 0.9196], ["O", 0.828, 0.365, 0.6896], ["O", 0.2097, 0.041, 0.773], ["O", 0.6856, 0.046, 0.6798], ["O", 0.8474, 0.744, 0.9639], ["O", 0.4975, 0.649, 0.6785], ["O", 0.1922, 0.4722, 0.684], ["O", 0.084, 0.6245, 0.6769], ["O", 0.2595, 0.1163, 0.8672], ["Ta", 0.2432, 0.7507, 0.6598], ["O", 0.7567, 0.2381, 0.911], ["O", 0.6558, 0.5236, 0.6835], ["O", 0.8988, 0.0284, 0.7878], ["O", 0.4363, 0.0074, 0.8362], ["O", 0.2734, 0.8014, 0.7986], ["Ta", 0.3572, 0.0207, 0.7973], ["O", 0.3098, 0.9762, 0.9036], ["O", 0.4552, 0.3979, 0.8895], ["Ta", 0.8739, 0.1892, 0.8888], ["Ta", 0.5188, 0.7761, 0.9315], ["O", 0.2116, 0.477, 0.7754], ["O", 0.4319, 0.5996, 0.9133], ["Ta", 0.2342, 0.3216, 0.7746], ["O", 0.8878, 0.1945, 0.9638], ["O", 0.9435, 0.8952, 0.739], ["O", 0.5211, 0.1996, 0.6817], ["O", 0.9631, 0.8153, 0.7922], ["O", 0.9576, 0.5517, 0.9035], ["O", 0.4219, 0.3947, 0.7704], ["O", 0.3537, 0.8698, 0.6904], ["Nb", 0.6761, 0.6892, 0.6608], ["Ta", 0.7237, 0.4406, 0.7076], ["O", 0.3399, 0.1526, 0.9605], ["Ta", 0.3146, 0.8862, 0.7297], ["Ta", 0.8318, 0.0214, 0.6589], ["O", 0.1605, 0.2089, 0.8063], ["O", 0.1806, 0.8525, 0.9611]]}, "structure_after_r2scan": {"lattice_angstrom": [[9.567, 5.524, 0.0], [-9.567, 5.524, 0.0], [0.0, 0.0, 47.098]], "sites_fractional": [["Ga", 0.9967, 0.4913, 0.5947], ["Ga", 0.164, 0.827, 0.5971], ["Ga", 0.9951, 0.001, 0.5968], ["Ga", 0.1685, 0.3311, 0.5951], ["Ga", 0.3309, 0.6615, 0.5957], ["Ga", 0.3283, 0.1608, 0.5983], ["Ga", 0.4993, 0.5009, 0.5946], ["Ga", 0.666, 0.833, 0.5963], ["Ga", 0.4964, 0.998, 0.5953], ["Ga", 0.6658, 0.3297, 0.5957], ["Ga", 0.8278, 0.6648, 0.5972], ["Ga", 0.8269, 0.1616, 0.5944], ["N", 0.1632, 0.6609, 0.5824], ["N", 0.3279, 0.9959, 0.5831], ["N", 0.166, 0.1625, 0.5827], ["N", 0.3328, 0.4994, 0.5809], ["N", 0.4969, 0.8306, 0.5831], ["N", 0.4958, 0.329, 0.5838], ["N", 0.6656, 0.6672, 0.5815], ["N", 0.8294, 0.9971, 0.5812], ["N", 0.6619, 0.163, 0.5807], ["N", 0.8328, 0.4997, 0.5831], ["N", 0.9986, 0.8324, 0.5845], ["N", 0.9983, 0.3261, 0.5818], ["Ga", 0.1666, 0.6662, 0.5408], ["Ga", 0.3324, 0.9998, 0.5412], ["Ga", 0.1668, 0.1658, 0.5412], ["Ga", 0.3334, 0.5003, 0.5402], ["Ga", 0.5001, 0.833, 0.5411], ["Ga", 0.4989, 0.3322, 0.5414], ["Ga", 0.6669, 0.6674, 0.5406], ["Ga", 0.8328, 0.9994, 0.5405], ["Ga", 0.6661, 0.1661, 0.5401], ["Ga", 0.8332, 0.5005, 0.5411], ["Ga", 0.9998, 0.8334, 0.5418], ["Ga", 1.0, 0.332, 0.5404], ["N", 0.0, 0.5, 0.527], ["N", 0.1667, 0.8333, 0.527], ["N", 0.0, 0.0, 0.527], ["N", 0.1667, 0.3333, 0.527], ["N", 0.3333, 0.6667, 0.527], ["N", 0.3333, 0.1667, 0.527], ["N", 0.5, 0.5, 0.527], ["N", 0.6667, 0.8333, 0.527], ["N", 0.5, 0.0, 0.527], ["N", 0.6667, 0.3333, 0.527], ["N", 0.8333, 0.6667, 0.527], ["N", 0.8333, 0.1667, 0.527], ["Ga", 0.0, 0.5, 0.4854], ["Ga", 0.1667, 0.8333, 0.4854], ["Ga", 0.0, 0.0, 0.4854], ["Ga", 0.1667, 0.3333, 0.4854], ["Ga", 0.3333, 0.6667, 0.4854], ["Ga", 0.3333, 0.1667, 0.4854], ["Ga", 0.5, 0.5, 0.4854], ["Ga", 0.6667, 0.8333, 0.4854], ["Ga", 0.5, 0.0, 0.4854], ["Ga", 0.6667, 0.3333, 0.4854], ["Ga", 0.8333, 0.6667, 0.4854], ["Ga", 0.8333, 0.1667, 0.4854], ["N", 0.1667, 0.6667, 0.4719], ["N", 0.3333, 1.0, 0.4719], ["N", 0.1667, 0.1667, 0.4719], ["N", 0.3333, 0.5, 0.4719], ["N", 0.5, 0.8333, 0.4719], ["N", 0.5, 0.3333, 0.4719], ["N", 0.6667, 0.6667, 0.4719], ["N", 0.8333, 1.0, 0.4719], ["N", 0.6667, 0.1667, 0.4719], ["N", 0.8333, 0.5, 0.4719], ["N", 0.0, 0.8333, 0.4719], ["N", 1.0, 0.3333, 0.4719], ["Ga", 0.1667, 0.6667, 0.4303], ["Ga", 0.3333, 1.0, 0.4303], ["Ga", 0.1667, 0.1667, 0.4303], ["Ga", 0.3333, 0.5, 0.4303], ["Ga", 0.5, 0.8333, 0.4303], ["Ga", 0.5, 0.3333, 0.4303], ["Ga", 0.6667, 0.6667, 0.4303], ["Ga", 0.8333, 1.0, 0.4303], ["Ga", 0.6667, 0.1667, 0.4303], ["Ga", 0.8333, 0.5, 0.4303], ["Ga", 0.0, 0.8333, 0.4303], ["Ga", 1.0, 0.3333, 0.4303], ["N", 0.0, 0.5, 0.4167], ["N", 0.1667, 0.8333, 0.4167], ["N", 0.0, 0.0, 0.4167], ["N", 0.1667, 0.3333, 0.4167], ["N", 0.3333, 0.6667, 0.4167], ["N", 0.3333, 0.1667, 0.4167], ["N", 0.5, 0.5, 0.4167], ["N", 0.6667, 0.8333, 0.4167], ["N", 0.5, 0.0, 0.4167], ["N", 0.6667, 0.3333, 0.4167], ["N", 0.8333, 0.6667, 0.4167], ["N", 0.8333, 0.1667, 0.4167], ["Ga", 0.0, 0.5, 0.3752], ["Ga", 0.1667, 0.8333, 0.3752], ["Ga", 0.0, 0.0, 0.3752], ["Ga", 0.1667, 0.3333, 0.3752], ["Ga", 0.3333, 0.6667, 0.3752], ["Ga", 0.3333, 0.1667, 0.3752], ["Ga", 0.5, 0.5, 0.3752], ["Ga", 0.6667, 0.8333, 0.3752], ["Ga", 0.5, 0.0, 0.3752], ["Ga", 0.6667, 0.3333, 0.3752], ["Ga", 0.8333, 0.6667, 0.3752], ["Ga", 0.8333, 0.1667, 0.3752], ["N", 0.1667, 0.6667, 0.3616], ["N", 0.3333, 1.0, 0.3616], ["N", 0.1667, 0.1667, 0.3616], ["N", 0.3333, 0.5, 0.3616], ["N", 0.5, 0.8333, 0.3616], ["N", 0.5, 0.3333, 0.3616], ["N", 0.6667, 0.6667, 0.3616], ["N", 0.8333, 1.0, 0.3616], ["N", 0.6667, 0.1667, 0.3616], ["N", 0.8333, 0.5, 0.3616], ["N", 0.0, 0.8333, 0.3616], ["N", 1.0, 0.3333, 0.3616], ["H", 0.3333, 1.0, 0.3399], ["H", 0.1667, 0.1667, 0.3399], ["H", 0.3333, 0.5, 0.3399], ["H", 0.5, 0.8333, 0.3399], ["H", 0.6667, 0.6667, 0.3399], ["H", 0.6667, 0.1667, 0.3399], ["H", 0.8333, 0.5, 0.3399], ["H", 0.0, 0.8333, 0.3399], ["H", 1.0, 0.3333, 0.3399], ["Ga", 0.0019, 0.5027, 0.0001], ["Ga", 0.1663, 0.8347, 0.0014], ["Ga", 0.0019, 0.0035, 0.0004], ["Ga", 0.1683, 0.3389, 0.003], ["Ga", 0.3368, 0.6734, 0.9985], ["Ga", 0.3342, 0.1699, 0.0], ["Ga", 0.4994, 0.4998, 0.9985], ["Ga", 0.6663, 0.8383, 0.999], ["Ga", 0.5019, 0.0029, 0.9992], ["Ga", 0.6715, 0.3374, 0.9986], ["Ga", 0.8338, 0.674, 0.0005], ["Ga", 0.8382, 0.1728, 0.9996], ["N", 0.1695, 0.6693, 0.0131], ["N", 0.3356, 0.0031, 0.0137], ["N", 0.1687, 0.1688, 0.0141], ["N", 0.3379, 0.5072, 0.013], ["N", 0.5023, 0.8386, 0.0134], ["N", 0.5031, 0.3355, 0.0125], ["N", 0.6626, 0.6687, 0.0128], ["N", 0.8342, 0.0028, 0.0131], ["N", 0.6687, 0.1688, 0.0127], ["N", 0.8351, 0.5069, 0.0131], ["N", 0.0024, 0.8384, 0.0142], ["N", 0.0012, 0.3378, 0.0151], ["Ga", 0.1673, 0.6666, 0.0548], ["Ga", 0.3342, 0.0007, 0.055], ["Ga", 0.1669, 0.1662, 0.0554], ["Ga", 0.3349, 0.502, 0.0548], ["Ga", 0.5005, 0.8343, 0.0547], ["Ga", 0.5008, 0.3338, 0.0545], ["Ga", 0.6655, 0.6669, 0.0545], ["Ga", 0.8331, 0.0004, 0.0547], ["Ga", 0.6668, 0.1667, 0.0545], ["Ga", 0.8334, 0.5008, 0.0547], ["Ga", 0.0003, 0.8341, 0.0554], ["Ga", 0.9996, 0.3337, 0.0557], ["N", 0.0, 0.5, 0.0687], ["N", 0.1667, 0.8333, 0.0687], ["N", 0.0, 0.0, 0.0687], ["N", 0.1667, 0.3333, 0.0687], ["N", 0.3333, 0.6667, 0.0687], ["N", 0.3333, 0.1667, 0.0687], ["N", 0.5, 0.5, 0.0687], ["N", 0.6667, 0.8333, 0.0687], ["N", 0.5, 0.0, 0.0687], ["N", 0.6667, 0.3333, 0.0687], ["N", 0.8333, 0.6667, 0.0687], ["N", 0.8333, 0.1667, 0.0687], ["Ga", 0.0, 0.5, 0.1103], ["Ga", 0.1667, 0.8333, 0.1103], ["Ga", 0.0, 0.0, 0.1103], ["Ga", 0.1667, 0.3333, 0.1103], ["Ga", 0.3333, 0.6667, 0.1103], ["Ga", 0.3333, 0.1667, 0.1103], ["Ga", 0.5, 0.5, 0.1103], ["Ga", 0.6667, 0.8333, 0.1103], ["Ga", 0.5, 0.0, 0.1103], ["Ga", 0.6667, 0.3333, 0.1103], ["Ga", 0.8333, 0.6667, 0.1103], ["Ga", 0.8333, 0.1667, 0.1103], ["N", 0.1667, 0.6667, 0.1239], ["N", 0.3333, 1.0, 0.1239], ["N", 0.1667, 0.1667, 0.1239], ["N", 0.3333, 0.5, 0.1239], ["N", 0.5, 0.8333, 0.1239], ["N", 0.5, 0.3333, 0.1239], ["N", 0.6667, 0.6667, 0.1239], ["N", 0.8333, 1.0, 0.1239], ["N", 0.6667, 0.1667, 0.1239], ["N", 0.8333, 0.5, 0.1239], ["N", 0.0, 0.8333, 0.1239], ["N", 1.0, 0.3333, 0.1239], ["Ga", 0.1667, 0.6667, 0.1654], ["Ga", 0.3333, 1.0, 0.1654], ["Ga", 0.1667, 0.1667, 0.1654], ["Ga", 0.3333, 0.5, 0.1654], ["Ga", 0.5, 0.8333, 0.1654], ["Ga", 0.5, 0.3333, 0.1654], ["Ga", 0.6667, 0.6667, 0.1654], ["Ga", 0.8333, 1.0, 0.1654], ["Ga", 0.6667, 0.1667, 0.1654], ["Ga", 0.8333, 0.5, 0.1654], ["Ga", 0.0, 0.8333, 0.1654], ["Ga", 1.0, 0.3333, 0.1654], ["N", 0.0, 0.5, 0.179], ["N", 0.1667, 0.8333, 0.179], ["N", 0.0, 0.0, 0.179], ["N", 0.1667, 0.3333, 0.179], ["N", 0.3333, 0.6667, 0.179], ["N", 0.3333, 0.1667, 0.179], ["N", 0.5, 0.5, 0.179], ["N", 0.6667, 0.8333, 0.179], ["N", 0.5, 0.0, 0.179], ["N", 0.6667, 0.3333, 0.179], ["N", 0.8333, 0.6667, 0.179], ["N", 0.8333, 0.1667, 0.179], ["Ga", 0.0, 0.5, 0.2206], ["Ga", 0.1667, 0.8333, 0.2206], ["Ga", 0.0, 0.0, 0.2206], ["Ga", 0.1667, 0.3333, 0.2206], ["Ga", 0.3333, 0.6667, 0.2206], ["Ga", 0.3333, 0.1667, 0.2206], ["Ga", 0.5, 0.5, 0.2206], ["Ga", 0.6667, 0.8333, 0.2206], ["Ga", 0.5, 0.0, 0.2206], ["Ga", 0.6667, 0.3333, 0.2206], ["Ga", 0.8333, 0.6667, 0.2206], ["Ga", 0.8333, 0.1667, 0.2206], ["N", 0.1667, 0.6667, 0.2342], ["N", 0.3333, 1.0, 0.2342], ["N", 0.1667, 0.1667, 0.2342], ["N", 0.3333, 0.5, 0.2342], ["N", 0.5, 0.8333, 0.2342], ["N", 0.5, 0.3333, 0.2342], ["N", 0.6667, 0.6667, 0.2342], ["N", 0.8333, 1.0, 0.2342], ["N", 0.6667, 0.1667, 0.2342], ["N", 0.8333, 0.5, 0.2342], ["N", 0.0, 0.8333, 0.2342], ["N", 1.0, 0.3333, 0.2342], ["H", 0.3333, 1.0, 0.2558], ["H", 0.1667, 0.1667, 0.2558], ["H", 0.3333, 0.5, 0.2558], ["H", 0.5, 0.8333, 0.2558], ["H", 0.6667, 0.6667, 0.2558], ["H", 0.6667, 0.1667, 0.2558], ["H", 0.8333, 0.5, 0.2558], ["H", 0.0, 0.8333, 0.2558], ["H", 1.0, 0.3333, 0.2558], ["O", 0.3695, 0.7129, 0.9602], ["O", 0.6653, 0.8596, 0.9588], ["Ta", 0.3198, 0.9943, 0.9439], ["Nb", 0.9879, 0.3925, 0.6701], ["O", 0.5467, 0.4663, 0.8167], ["O", 0.8377, 0.1965, 0.8136], ["Ta", 0.8989, 0.6833, 0.7541], ["O", 0.4148, 0.9548, 0.7597], ["Ta", 0.837, 0.6033, 0.8857], ["Ta", 0.1221, 0.9982, 0.7305], ["Ta", 0.0372, 0.1989, 0.94], ["O", 0.6681, 0.6017, 0.8685], ["Ta", 0.5849, 0.3849, 0.7814], ["O", 0.3109, 0.134, 0.639], ["O", 0.8378, 0.5148, 0.8503], ["O", 0.1956, 0.9415, 0.8245], ["O", 0.8914, 0.7794, 0.9077], ["O", 0.4767, 0.996, 0.9591], ["O", 0.7043, 0.338, 0.9604], ["O", 0.7141, 0.008, 0.8613], ["O", 0.2577, 0.6756, 0.745], ["Ta", 0.8059, 0.0172, 0.8199], ["O", 0.0182, 0.1889, 0.8677], ["O", 0.3469, 0.3314, 0.6824], ["Ta", 0.3456, 0.4795, 0.6593], ["Ta", 0.5058, 0.8673, 0.8527], ["Ta", 0.2043, 0.2426, 0.8734], ["O", 0.842, 0.5578, 0.7212], ["O", 0.0455, 0.4963, 0.816], ["O", 0.6198, 0.887, 0.8159], ["O", 0.3171, 0.6413, 0.6355], ["O", 0.9685, 0.03, 0.6341], ["O", 0.4916, 0.4762, 0.9591], ["Ta", 0.4916, 0.5173, 0.8497], ["Ta", 0.8319, 0.8509, 0.9365], ["Ta", 0.1533, 0.5966, 0.7815], ["O", 0.1748, 0.7944, 0.6359], ["O", 0.9993, 0.4469, 0.6334], ["O", 0.9271, 0.9475, 0.8373], ["Ta", 0.6282, 0.1473, 0.6566], ["O", 0.3095, 0.0373, 0.7157], ["Nb", 0.3176, 0.1524, 0.6777], ["O", 0.1331, 0.1726, 0.7425], ["O", 0.4747, 0.6811, 0.849], ["O", 0.1259, 0.0517, 0.6909], ["O", 0.1648, 0.325, 0.9648], ["O", 0.1159, 0.8046, 0.7328], ["O", 0.7931, 0.6671, 0.6353], ["O", 0.6421, 0.7131, 0.9203], ["O", 0.3102, 0.8047, 0.862], ["O", 0.2181, 0.3538, 0.6325], ["O", 0.6016, 0.3396, 0.7405], ["Ta", 0.0354, 0.9605, 0.8052], ["O", 0.9684, 0.2139, 0.6765], ["O", 0.717, 0.5764, 0.7681], ["O", 0.7307, 0.3695, 0.7998], ["O", 0.7887, 0.1396, 0.6331], ["O", 0.8008, 0.8557, 0.6812], ["O", 0.994, 0.4902, 0.9616], ["O", 0.1798, 0.2228, 0.9138], ["Ta", 0.2096, 0.8998, 0.8662], ["O", 0.8496, 0.2951, 0.8628], ["O", 0.2927, 0.3882, 0.845], ["O", 0.492, 0.0085, 0.6347], ["O", 0.4613, 0.1846, 0.7927], ["O", 0.5132, 0.8696, 0.8967], ["Ta", 0.8634, 0.3846, 0.8279], ["O", 0.9887, 0.0164, 0.9602], ["O", 0.5046, 0.5329, 0.6332], ["O", 0.9885, 0.3081, 0.915], ["O", 0.6824, 0.5005, 0.9143], ["Ta", 0.8529, 0.3625, 0.9375], ["O", 0.035, 0.7568, 0.871], ["O", 0.6814, 0.8454, 0.6357], ["O", 0.6754, 0.3052, 0.6335], ["O", 0.993, 0.5822, 0.7663], ["O", 0.8697, 0.0288, 0.9153], ["Ta", 0.5203, 0.5055, 0.9204], ["O", 0.8009, 0.3351, 0.6854], ["O", 0.1944, 0.0029, 0.7718], ["O", 0.6863, 0.0415, 0.6794], ["O", 0.8353, 0.7339, 0.9641], ["O", 0.495, 0.6415, 0.678], ["O", 0.1949, 0.4969, 0.6785], ["O", 0.0433, 0.5932, 0.6807], ["O", 0.2252, 0.0921, 0.866], ["Ta", 0.215, 0.6952, 0.6622], ["O", 0.725, 0.1902, 0.9127], ["O", 0.649, 0.52, 0.6837], ["O", 0.8997, 0.0006, 0.7871], ["O", 0.4631, 0.9897, 0.8285], ["O", 0.2604, 0.7677, 0.7978], ["Ta", 0.3542, 0.9908, 0.7959], ["O", 0.286, 0.9627, 0.9046], ["O", 0.4244, 0.3912, 0.8864], ["Ta", 0.8374, 0.1577, 0.8883], ["Ta", 0.4981, 0.7679, 0.9303], ["O", 0.1822, 0.4358, 0.7764], ["O", 0.398, 0.5889, 0.9143], ["Ta", 0.2158, 0.2872, 0.7744], ["O", 0.874, 0.2041, 0.9612], ["O", 0.9315, 0.8582, 0.7367], ["O", 0.523, 0.2064, 0.683], ["O", 0.9561, 0.7792, 0.7908], ["O", 0.8999, 0.5013, 0.9074], ["O", 0.4038, 0.3708, 0.7693], ["O", 0.3362, 0.822, 0.6898], ["Nb", 0.6759, 0.69, 0.6611], ["Ta", 0.6895, 0.4055, 0.7049], ["O", 0.3275, 0.1496, 0.9604], ["Ta", 0.301, 0.8468, 0.729], ["Ta", 0.8381, 0.0241, 0.6605], ["O", 0.1567, 0.1738, 0.806], ["O", 0.1722, 0.85, 0.962]]}, "definitions": "The barrier for holes is the channel's valence edge less the insulator's, and that for electrons is the insulator's conduction edge less the channel's. By our own rule, the glass's valence edge passes over one filled level for every 20 anions, which in oxides usually puts it 0.2 to 0.7 eV under the highest, and with nitrogen can put it further. Its conduction edge passes over up to as many empty levels that are spread over fewer than ten atoms.", "run_times": ["r²SCAN and HSE06 on the channel's crystal (4 atoms): 11 s on 16 vCPUs (Intel Xeon).", "melt, quench and vibrations of the glass with PET-MAD, 6 runs (98 atoms): 965 to 2,458 s each on 4 vCPUs (AMD EPYC, Intel Xeon).", "r²SCAN relaxation of the glass in the DFT code, 6 runs (98 atoms): 195 to 579 s each on 16 vCPUs (AMD EPYC, Intel Xeon).", "levels of the glass in the DFT code, once with HSE06 and twice with dielectric-dependent PBE0, 6 runs (98 atoms): 255 to 442 s each on 16 vCPUs (AMD EPYC, Intel Xeon).", "melt and quench of the insulator on the channel with PET-MAD, 10 runs (282 atoms): 638 to 1,809 s each on 16 vCPUs (AMD EPYC, Intel Xeon).", "r²SCAN relaxation of the stack in the DFT code, 10 runs (372 atoms): 343 to 1,352 s each on 16 vCPUs (AMD EPYC, Intel Xeon)."]}